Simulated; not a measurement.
{"formula": "EuNiN", "space_group": "P4_2/mmc", "property": "relaxed structure and formation energy", "method": {"name": "r²SCAN", "program": "dft", "known_error": "On magnetic metals in our tests, it missed measured formation enthalpies by 0.08 eV per atom and volumes by 2% on average. Its competing phases and elements may have used any of our builds. Put on one zero, their energies agreed within 0.13 meV per atom in nine of ten, but about one magnetic run in fifty ended in another state."}, "notes": ["A learned potential took the relaxation's first steps, and DFT finished it. No distortion of lower symmetry was looked for, except any that an order of spins or orbitals brings, so the crystal may be unstable against one.", "The hull is built from a list of measured and predicted phases of these elements, in the same method. Most of those were relaxed by a learned potential and then loosely by DFT, which in a few left the potential's cell as it was.", "In our tests the cohesive energies of 22 transition metals missed by 0.4 eV per atom on average, and a compound carries its elements' errors in proportion.", "The states at the Fermi level are averaged over about 0.1 eV.", "r²SCAN can make the volume of a compound of divalent Eu 5% too small. It also binds trivalent Eu too weakly, by about 0.6 eV for each Eu atom beyond its usual error, in our test against measurement.", "r²SCAN can give a metal moments that are too large, or that the real one lacks, and can choose the wrong order."], "caution": "Some of these results are doubtful; see the notes after them.", "values": {"formation_energy_eV_per_atom": -0.823, "energy_above_hull_meV_per_atom": 0, "cohesive_energy_eV_per_atom": 4.7, "band_gap_eV": 0.0, "states_at_fermi_level_per_eV_per_atom": 0.89, "unenhanced_sommerfeld_coefficient_mJ_per_K2_per_mol_of_atoms": 2.1, "density_g_per_cm3": 8.0, "volume_Å3_per_atom": 15.55, "magnetic_order": "ferrimagnetic", "kind_of_order_is_decided_in_this_method": true, "net_moment_μB_per_formula_unit": 6.01, "dimensions_of_bonding": 3, "is_polar": false, "nearest_neighbours_Å": {"Ni–N": 1.8, "Eu–N": 2.54}, "neighbours": {"Eu": "4 N at 2.54 Å, 8 Ni at 3.12 Å and 6 Eu (2 at 3.58 and 4 at 3.61 Å) [EuN₄ tetrahedron, angles 90 to 120°]", "Ni": "2 N at 1.80 Å (180° apart) and 8 Eu at 3.12 Å", "N": "2 Ni at 1.80 Å (180° apart) and 4 Eu at 2.54 Å [NNi₂Eu₄ octahedron]"}, "shortest_distances_of_other_pairs_Å": {"Ni–Ni": 3.58}, "lowest_mixture_of_other_formulas": [{"formula": "Eu2NiN2", "space_group": "I4/mmm", "share_of_atoms": 0.833, "formation_energy_eV_per_atom": -0.981, "structure_is_by_analogy": true}, {"formula": "Ni", "share_of_atoms": 0.167}], "energy_above_that_mixture_meV_per_atom": -5}, "structure": {"cell": {"a": 3.61, "c": 7.162}, "sites": [["Eu", "2e", 0, 0, 0.25], ["Ni", "2b", 0.5, 0.5, 0], ["N", "2c", 0, 0.5, 0]], "relaxed_in": "r²SCAN", "before_relaxation": {"source": "a calculated one, made by putting other elements into a structure from the Materials Project or the Crystallography Open Database and relaxing it with the learned potential PET-OMat", "space_group": "P4_2/mmc", "cell": {"a": 3.621, "c": 7.269}, "sites": [["Eu", "2e", 0, 0, 0.25], ["Ni", "2b", 0.5, 0.5, 0], ["N", "2c", 0, 0.5, 0]]}}, "notes_on_the_results": {"notes": ["Through its 4 N, Eu shares edges with 2 Eu, and corners with 8 Eu (Eu–N–Eu 90 to 180°). That count leaves out Ni.", "The formation energy is relative to distorted bcc Eu (antiferromagnetic in r²SCAN), ferromagnetic fcc Ni and N₂ molecules.", "Learned potentials relaxed some other structures of this formula and put them higher, and DFT didn't calculate them, so one may still be lower. The nearest is in space group Pnma, and is estimated to lie about 10 meV per atom higher.", "The relaxed crystal is itself among the listed phases, one built by analogy with a form of CaNiN.", "It has no gap, as the valence and conduction bands overlap, by at least 0.43 eV. r²SCAN puts europium's filled 4f states too high, which often closes a gap, and then makes its magnetic order unreliable. In that functional the crystal's electrons nearly fill whole bands, so the real one may well be a semiconductor."]}, "run_times": {"relaxation_and_ground_state": ["r²SCAN single point (6 atoms, 100 k-points, spin-polarised): 15 s on 4 vCPUs (AMD EPYC 9R45).", "r²SCAN relaxation, 2 runs (6 atoms, spin-polarised, 5 steps): 21 s (400 k-points) and 22 s (432 k-points) on 4 vCPUs.", "r²SCAN single point, 11 runs (spin-polarised): from 10 s (6 atoms, 486 k-points, light settings) to 88 s (12 atoms, 243 k-points, light settings) on 4 vCPUs, summing to 5.2 min.", "r²SCAN single point, 2 runs (12 atoms, 256 k-points, spin-polarised, light settings): 6 to 9 s each on 16 vCPUs.", "r²SCAN single point with band energies (6 atoms, 968 k-points, bands at 234 k-points, spin-polarised): 23 s on 4 vCPUs (AMD EPYC 9R45).", "Together these used 30 vCPU-minutes."]}}